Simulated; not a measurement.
{"what": "Modifying a surface, as before an etch: added HCl, on a rearranged form of amorphous Ta₂O₅ with OH", "coverage": "1 HCl molecule in the cell, which is 0.8 per nm²", "series": "The coverage changes, through 1, 2, 4, 6 and 8 in the cell.", "method": "Plane-wave PAW DFT in our DFT code, with a smooth cutoff centred on 570 eV, a Γ-centred 2×2 mesh, a dipole correction, and Gaussian smearing of 0.02 eV, extrapolated to zero. Slabs and gases were relaxed in r²SCAN+rVV10. RPBE, rev-vdW-DF2 and HSE06 are single points on the r²SCAN+rVV10 structures and lattice, and of those only rev-vdW-DF2 has dispersion. The cell keeps the untreated lattice, so a modified layer can be strained. Energies have no zero-point, thermal or spin–orbit terms, and none is a barrier. Each slab's energy had a search for lower electronic states, spin-polarised ones included (a lighter one in HSE06). Each gas is the lowest of a few shapes, in each functional's own lowest spin, which needn't be the measured ground state.", "starting_surface": "Ta₂₄H₁₂O₆₆, over 127.0 Å². The slab was cut from a glass that the learned potential PET-MAD-S 1.6 quenched from the melt, and that r²SCAN+rVV10 relaxed to zero stress. Its lower part is held, and carries three split water molecules. That potential placed the water, and annealed the slab, and r²SCAN+rVV10 then chose among several forms. This is one patch of 1.3 nm² of one glass, whose sites differ from each other and from other patches'. All that, and any count in its name, describes the surface as it was first made. A further search with nothing added, on learned potentials and then in DFT, found a rearranged form, which is the start here. Its energy against the first, in eV a cell, is -1.00 in r²SCAN+rVV10, -0.46 in RPBE and -0.94 in rev-vdW-DF2. Back bonds broken: 5 Ta–O. New ones: 2 Ta–O. It has 2 fewer OH and 1 more H₂O. Some H has gone into the slab, down to 3.2 Å under the first form's top cation. Atoms other than H, N, O, S and halogens that lie over 1.2 Å from the first places that they best match: 1 Ta (up to 2.4 Å). A real surface needn't have this form.", "search": "Basin hopping with short anneals, on the learned potentials PET-MAD-XS and PET-MAD-S (1.6), which have no spin, tried 4,163 structures, with the added atoms on the surface, in its bonds and beneath it. The lowest from a search that began on the surface as it was first made was a start and a candidate too. The lowest structures with other added elements were also tried here, first on a learned potential. The surface's own atoms could move, but none was added or lost. A structure didn't count if a molecule had come off (but for a hydride that hydrogen bonds hold), if two like added atoms had bonded, if one lay among the held atoms, or if it stood over 6 Å above the starting top. DFT calculated 17 of them and relaxed 6, with PET-MAD-S choosing the optimiser's steps. The lowest in this cell needn't be the real surface's form, nor one that it can reach.", "known_errors": "This surface's values haven't been checked against measurements. On elemental metals, r²SCAN+rVV10 overbound 14 measured adatoms by a mean 12% of their bonds (0.41 eV), and RPBE erred by 5%. Against nine measured enthalpies of reactions among main-group gases, the bare electronic energies were off by a mean 2% (0.16 eV) in r²SCAN+rVV10, 8% in RPBE, 5% in rev-vdW-DF2 and 2% in HSE06. Against four of tungsten's fluorides, which also lack spin–orbit coupling, r²SCAN+rVV10 overbound by a mean 7% (0.9 eV). Removal energies haven't been checked against measurements, and aren't etch rates. They can jump by several eV between coverages, with how well the hole heals. Of about 1,600 whose remaining atoms another calculation also reached, a fifth were over 10% lower with the rest in its lowest known form. RPBE's removal energies can be far below the others'. In one test each on Si, TiN and HfO₂, relaxing the slabs in RPBE at its own volume raised them by 1, 5 and 19% (up to 0.65 eV), which closed under a fifth of that difference. A second search, twice as hard and from another seed, ended over 0.05 eV a cell above or below the first in 3 of 78 plain overlayers, and in 33 of 76 rebuilt layers. Those 33 differed by a median 3% of the mean reaction energy (0.04 eV), and four by over 10%. On the same structures and one k-point, VASP differed from our DFT code by a mean 0.7% in both 173 reaction energies (0.01 eV) and 100 removal energies (0.03 eV).", "lowest_structure_in_r²SCAN+rVV10": "The added atoms lie on the surface, and break none of its back bonds. Still whole: 0 of the 1 HCl. Formed, and still on the surface: 1 H₂O (1 bonded to an atom of the surface).", "reaction_energies_eV (negative is downhill)": [{"reaction": "HCl(g) → HCl(surface, split or whole)", "mean_from_the_starting_surface": {"r²SCAN+rVV10": -1.17, "RPBE": -0.6, "rev-vdW-DF2": -1.01, "HSE06": -0.92}, "methods_on_its_sign": "they agree"}], "taking_off_an_atom": {"about": "The energy to take one atom of the surface into the gas, alone or with ligands from within 5 Å. PET-MAD-S ranked up to 12 unlike atoms that have enough within that reach, mostly with only their own and the nearest others, and DFT relaxed what the easiest of those left behind. That had no further search, so each value is an upper bound on its reaction's energy in this cell. A lone atom was taken from a modified site. Bonds and moves are net changes, since a like atom can drop into the hole. Only these products were tried.", "from_this_surface": [{"leaves_as": "H₂O(g)", "its_unpaired_electrons_in_r²SCAN+rVV10": 0, "energy_eV": {"r²SCAN+rVV10": 0.92, "RPBE": 0.34, "rev-vdW-DF2": 0.78, "HSE06": 0.66}, "methods_on_the_sign": "they agree", "bonds_cut": {"Ta–O": 1}, "its_ligands": "It had 2 of its 2 ligands already.", "atoms_tried": 12, "largest_move_of_the_rest_Å": 0.17}]}, "the_modified_layer": {"about": "All in r²SCAN+rVV10, as means over each group. For the surface's own atoms, two numbers are the values before and after the modification. Bonds are judged by distance. A back bond joins two of the starting surface's atoms, other than H and terminal groups, and counts as broken once it's 25% longer or another atom has gone into it. ICOHP (more negative for a stronger covalent bond, and not a bond energy) and the bond order ICOBI come from our DFT code's own, still provisional projection, and compare only between bonds of the same elements. Bader's charges are left out where their basins are in doubt. Löwdin's depend on the projection, and show only trends.", "added_atoms": [{"atoms": "1 Cl, bonded to 1 Ta", "height_over_those_Å": 1.99, "Bader_charge_e": -0.63, "Löwdin_charge_e": -0.36, "Cl–Ta": {"length_Å": 2.361, "ICOHP_eV": -5.03, "ICOBI": 0.84}}, {"atoms": "1 H, bonded to 1 O", "height_over_those_Å": 0.38, "Bader_charge_e": 0.63, "Löwdin_charge_e": 0.45, "H–O": {"length_Å": 0.964, "ICOHP_eV": -9.09, "ICOBI": 0.78}}], "lowest_and_highest_added_atom_over_the_starting_top_Å": [-2.2, -0.04], "mean_distance_to_the_nearest_like_added_atom_Å": {"Cl": 11.13, "H": 11.13}, "the_surface's_atoms": [{"atoms": "1 O, bonded to 1 H of the added atoms", "rise_Å": -2.23, "Bader_charge_e": [-1.19, -1.19], "change_of_Löwdin_charge_e": 0.06}, {"atoms": "1 Ta, bonded to 1 Cl of the added atoms", "rise_Å": 0.01, "Bader_charge_e": [3.09, 3.02], "change_of_Löwdin_charge_e": -0.11, "back_bonds_an_atom": {"before": 4.0, "kept": 4.0}, "kept_back_bonds": {"to": "O", "length_Å": [1.994, 1.975], "ICOHP_eV": [-5.85, -6.06], "ICOBI": [0.702, 0.748]}}], "broken_back_bonds_in_the_cell": 0}, "levels_eV": {"about": "The edges are the highest filled and lowest empty levels on the mesh, from the vacuum over the top face. The whole slab's are often states of its untreated back, so the upper half's take only levels with a third or more of their weight above about the starting slab's middle, and can jump by 1 eV or more as a level crosses that share. They are a thin slab's, which may be surface states, and aren't the bulk's ionisation energy or electron affinity.", "edges": {"r²SCAN+rVV10": {"before": {"whole_slab": [-7.5, -3.76], "upper_half": [-7.5, -3.62]}, "after": {"whole_slab": [-7.65, -3.91], "upper_half": [-7.65, -3.79]}}, "HSE06": {"before": {"whole_slab": [-8.31, -3.5], "upper_half": [-8.31, -3.35]}, "after": {"whole_slab": [-8.37, -3.64], "upper_half": [-8.37, -3.51]}}}, "rise_of_the_vacuum_level_over_the_held_atoms'_potential": {"r²SCAN+rVV10": 0.15, "RPBE": 0.17, "rev-vdW-DF2": 0.15, "HSE06": 0.14}}, "other_structures": {"others_that_r²SCAN+rVV10_relaxed_to_within_0.01_to_0.2_eV_a_cell": 1, "some_with_other_sites_or_bonds (which needn't be the next lowest)": [{"r²SCAN+rVV10_energy_above_this_one_eV_a_cell": 0.48, "added_atoms": "1 Cl bonded to 1 Ta; 1 H bonded to 1 O. Broken bonds of the surface's own: 4. New ones: 1."}]}, "structure": {"about": "Relaxed in r²SCAN+rVV10, in Cartesian Å, and without its 69 deepest atoms.", "cell": [[11.128, 0.0, 0.0], [-0.443, 11.412, 0.0], [0.0, 0.0, 32.0]], "added": ["Cl 4.82 0.34 14.51", "H 3.00 4.60 12.35"], "others": ["H 7.00 11.07 14.58", "O 7.02 10.80 13.66", "H 8.24 11.16 12.76", "Ta 5.39 10.98 12.53", "O 4.63 9.18 12.52", "O 2.13 4.47 11.97", "O 8.86 11.30 11.97", "H 1.94 3.52 11.95", "H 9.49 0.84 11.87", "O 6.56 1.31 11.80", "O 4.22 0.06 11.52", "O 5.73 6.86 11.44", "O 0.89 11.19 11.36", "H -0.04 10.93 11.33", "O 8.44 6.04 11.29", "O 6.53 10.17 11.14", "O 0.24 6.63 11.00", "Ta 4.26 8.14 10.98", "O 6.58 4.03 10.96", "O 3.14 6.56 10.94", "O 8.97 8.75 10.86", "O 2.66 9.12 10.66", "O 9.13 2.81 10.55", "Ta 6.77 5.78 10.40", "Ta 2.45 10.98 10.33", "Ta 7.14 2.23 10.31", "Ta 9.67 7.10 10.23", "Ta 8.08 10.33 10.09", "Ta 1.68 5.77 10.08", "O 0.79 3.93 9.85", "O 2.67 1.50 9.75", "O 9.86 11.07 9.63", "O 7.84 0.65 9.50"]}, "run_times": ["r²SCAN+rVV10 relaxation of the starting surface in our DFT code, with other functionals' single points, 2 runs (102 atoms): 768 to 1,795 s each on 16 vCPUs (AMD EPYC, AMD EPYC 9755).", "r²SCAN+rVV10 relaxations of a gas in our DFT code, with other functionals' single points, 2 runs (2 to 3 atoms): 291 to 800 s each on 8 vCPUs (AMD EPYC).", "relaxations with the treatment undone, on the learned potential PET-MAD-S (1.6): 40 s on 16 vCPUs (AMD EPYC 9755).", "HSE06 single points in our DFT code, from r²SCAN+rVV10's states, 2 runs (102 to 104 atoms): 68 to 103 s each on one H100.", "basin hopping on the learned potentials PET-MAD-XS and PET-MAD-S (1.6), 2 runs (104 atoms): 821 to 1,614 s each on 16 vCPUs (AMD EPYC, Intel Xeon).", "r²SCAN+rVV10 relaxations of a coverage's candidates in our DFT code, with other functionals' single points (104 atoms): 4,756 s on 16 vCPUs (Intel Xeon 6975P-C).", "relaxations with a learned potential, and not DFT, 2 runs (104 atoms): 1 s each on one shared H100.", "r²SCAN+rVV10 relaxations of the surfaces that products leave behind, in our DFT code, with other functionals' single points (101 atoms): 1,486 s on 16 vCPUs (AMD EPYC 9755)."]}